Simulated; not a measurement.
{"formula": "Ag2(BF4)F2", "space_group": "Pmc2_1", "property": "magnetic moments under pressure", "method": {"name": "r²SCAN, from cells of slightly less and more volume with the shape and atoms relaxed, at 0 K", "program": "dft", "known_error": "In our tests of r²SCAN on three strongly magnetic metals, the net moment's fall with pressure was within 12% of the measured one in two of them, but three times too small in YFe₂, and in 29 crystals whose d ln m/d ln V was 1 or more, another meta-GGA found no magnetic order in half, and typically differed by a factor of two in the rest."}, "notes": ["The remaining notes are on the crystal's structure and ground state.", "Without a U, r²SCAN can turn an insulating oxide or halide with moments into a metal.", "r²SCAN can give a metal moments that are too large, or that the real one lacks, and can choose the wrong order."], "caution": "The crystal's structure or ground state is in some doubt; see the notes after the results.", "structure": {"cell": {"a": 5.13, "b": 7.777, "c": 6.671}, "sites": [["Ag", "2a", 0, 0.129, 0], ["Ag", "2a", 0, 0.37, 0.4456], ["B", "2b", 0.5, 0.1906, 0.6124], ["F", "2a", 0, 0.1073, 0.3374], ["F", "2a", 0, 0.392, 0.1025], ["F", "2b", 0.5, 0.0162, 0.5738], ["F", "2b", 0.5, 0.2882, 0.436], ["F", "4c", 0.2755, 0.2374, 0.7239]], "relaxed_in": "r²SCAN", "starting_structure": "a calculated one from the Alexandria database"}, "values": {"log_moment_slope_with_log_volume": 0.01, "hydrostatic_bulk_modulus_GPa": 41.4}, "ground_state": {"method": "r²SCAN", "program": "dft", "energy_above_hull_meV_per_atom": 38, "magnetic_order": "ferromagnetic", "kind_of_order_is_decided_in_this_method": false}, "notes_on_the_results": {"notes": ["With 2% less and more volume (steps of 0.02 in ln V), and the shape and atoms relaxed, in the same magnetic order, the pressure changes by +0.87 and −0.78 GPa, which is a bulk modulus of 41.4 GPa. Each 1% of volume changes a by 0.66%, b by 0.14% and c by 0.20%.", "The integral of the spin density's size, which is 0.12 μB per atom, changes by −0.03% when squeezed and by +0.02% when stretched, so d ln m/d ln V is 0.01. The net moment doesn't change.", "The remaining notes are on the crystal's structure and ground state.", "The crystal's relaxation began in space group P1 with 18 atoms in the primitive cell, and ended within 0.03 Å of the higher symmetry of space group Pmc2_1.", "The magnetic order is undecided, since the lowest states are too close to rank with confidence."]}, "run_times": {"this_property": ["r²SCAN relaxation in a fixed cell, 9 runs (18 atoms, 320 k-points, spin-polarised): from 2.4 min (2 steps) to 4.6 min (6 steps) on 16 vCPUs (AMD EPYC), summing to 31 min."]}}